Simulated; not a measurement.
{"formula": "Ba3Ag9Zn2", "space_group": "Immm", "property": "optical response and colour of a metal", "method": {"name": "r²SCAN", "program": "dft", "known_error": "In our tests on 21 metals, its reflectance near 633 nm missed the measured one by 4 percentage points in the median, but by 19 to 28 in copper, TiN and AuAl₂, and in an earlier test by 38 in VN."}, "notes": ["The spectrum is that of independent particles, without local fields or spin–orbit coupling. The free electrons' damping isn't calculated, but taken as 0.1 eV. The transitions between bands are smeared by 0.1 eV, and their lifetimes, which would smooth peaks and dips, are left out.", "A reflectance is a flat surface's at normal incidence, and the colour is that of its mirror reflection in daylight. They and ε are means over polarisations. The film is free-standing and has that mean ε, and the sunlight is AM1.5G. The sphere is far smaller than the wavelength, and a value for a range is a mean over photon energy.", "r²SCAN puts the filled d bands of Ag too high, so any transitions from them begin too low, in a true metal by some tenths of an eV.", "The lowest plasmon is taken as the first energy at which ε₁ rises through zero with an ε₂ under 2, or under 5 if that zero is sharp. The strongest peak of energy loss can lie far higher."], "caution": "The crystal's structure or ground state is in some doubt; see the notes after the results.", "values": {"unscreened_plasma_energy_of_free_electrons_eV": 3.63, "least_unscreened_plasma_energy_over_polarisations_eV": 2.66, "polarisation_of_plasmon_and_onset": "along a", "lowest_plasmon_eV": 7.45, "interband_onset_eV": null, "reflectance_percent": {"450 nm": 61, "550 nm": 63, "633 nm": 66, "650 nm": 66}, "permittivity_at_633_nm": {"ε1": -9.7, "ε2": 12}, "interband_ε2": {"0.5 eV": 77, "0.75 eV": 42, "1 eV": 33, "1.25 eV": 27, "1.5 eV": 18, "2 eV": 11, "3 eV": 4.9, "5 eV": 4.0}, "plasmonic_quality_−ε1/ε2_at_633_nm": 0.82, "colour_CIELAB": {"L*": 83, "a*": 2, "b*": 2, "C*": 2}, "sunlight_absorbed_by_an_opaque_piece_percent": 33, "daylight_through_a_10_nm_film_percent": 38, "width_of_hyperbolic_range_eV": 0.0, "absorption_of_a_small_sphere_in_water_um2_per_um3": {"400 to 700 nm": 30, "700 to 1350 nm": 5.3}, "mean_interband_ε2_from_800_to_2500_nm": 36}, "structure": {"cell": {"a": 4.683, "b": 10.814, "c": 13.598}, "sites": [["Ba", "2a", 0, 0, 0], ["Ba", "4i", 0, 0, 0.3099], ["Ag", "2d", 0.5, 0, 0.5], ["Ag", "8l", 0, 0.2809, 0.106], ["Ag", "8l", 0, 0.319, 0.3123], ["Zn", "4h", 0, 0.2393, 0.5]], "relaxed_in": "r²SCAN", "starting_structure": "a calculated one from the Alexandria database"}, "ground_state": {"method": "r²SCAN", "program": "dft", "energy_above_hull_meV_per_atom": 50, "magnetic_order": "none"}, "notes_on_the_results": {"notes": ["The free electrons' plasma energy is 3.63 eV (4.3 along a, 2.7 along b and 3.7 along c). The plasmon is given for light polarised along a, where the crystal conducts best. With the transitions between bands, the lowest plasmon lies at 7.45 eV, where that polarisation's ε₁ rises through zero and ε₂, with the free electrons' part, is 1.5. By axis, the lowest plasmons are: 7.45 eV along a, 7.81 eV (a zero at 4.11 eV is too damped) along b and 7.54 eV (a zero at 3.96 eV is too damped) along c.", "Up to 8 eV, the mean ε₂ of the transitions between bands has a local peak of 4.2 at 4.7 eV. For light polarised along a, the ε₂ of the transitions between bands is already over 1 at 0.3 eV, the lowest energy that is looked at, so no onset is given. A clear window, in which it stays under 1 just above the plasmon, is looked for only where the plasmon lies under 5 eV.", "At 633 nm, by axis, ε is −12 + 13i along a, −4.7 + 12i along b and −12 + 10i along c. Depending on the polarisation, it reflects 69% along a, 55% along b and 73% along c, a contrast of 18 points.", "Between 0.5 and 5 eV, a small sphere of it in water absorbs with its most prominent peak at 3.35 eV, where its cross-section for each volume is 102 μm² per μm³ and ε is −3.5 + 2.8i for the polarisation that absorbs most. The sphere's plasmon needs ε₁ near −3.5 and a small ε₂.", "From 3.97 eV to 5.10 eV, ε₁ is negative for one polarisation and positive for another, and that is the widest of several such stretches. But to count as hyperbolic it has to be larger in size than ε₂ in both, and no such range is 0.05 eV wide. Within that stretch it comes nearest at 4.75 eV, where ε is −0.44 + 3.7i along a, 0.81 + 4.6i along b and −0.75 + 4.3i along c.", "The remaining notes are on the crystal's structure and ground state.", "The crystal's relaxation moved far from the starting structure."]}, "run_times": {"this_property": ["r²SCAN single point with independent-particle optics (14 atoms, 192 k-points, 225 bands, k·p interpolation between the k-points): 6.2 min on 4 vCPUs (Intel Xeon)."]}}